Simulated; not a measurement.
{"formula": "MgHfB4", "space_group": "P6/mmm", "property": "orbital make-up of the electronic states", "method": {"name": "r²SCAN, with Löwdin's projections of the states", "program": "our DFT code", "known_error": "In our tests on 61 crystals, our DFT code and VASP agreed within 0.05 eV on a centre and 1 point on a share nine times in ten, but another choice of orbitals often changes a share by 10 to 60% of itself, and typically moves a centre by 0.1 eV, or by 0.3 for an early metal's d and 0.7 for a metal's p."}, "notes": ["Our DFT code projects the states on free atoms' orbitals, made orthogonal by Löwdin's method, and our own script averages over energy, so counts and shares are approximate.", "A shell's centre is the mean energy of the middle 80% of its filled states, over all its element's atoms, and its marks are the means around their 10% and 90% points. Its count includes its share of the bonds, so a formally empty shell has one too.", "Energies are from the Fermi level, and states are counted down to −17 eV. A shell may have gaps between its marks, so its centre is a mean and needn't be a level. Weight in a distant band can pull a mark far out, and the centre too.", "Densities of states are of both spins, and are converged to about 5%, except beside narrow peaks and in dips. Those at the Fermi level are averaged over about 0.1 eV, so beside a steep edge they take in its tail.", "The rest of the states lies in shells that aren't named, such as most elements' outer s, or in no orbital, as between the atoms. Most metals' empty p shells aren't projected on, so their neighbours' counts and shares take in part of that weight.", "These states are calculated without spin–orbit coupling, which would split Hf 5d."], "values": {"filled_shells": {"Hf 5d": {"electrons_per_atom": 2.9, "centre_eV": -4.06, "lower_mark_eV": -9.7, "upper_mark_eV": -0.8}, "B 2p": {"electrons_per_atom": 2.7, "centre_eV": -4.45, "lower_mark_eV": -9.2, "upper_mark_eV": -1.6}}, "states_at_the_fermi_level_per_eV_per_atom": 0.11, "mean_states_per_eV_per_atom_in_ranges_from_the_fermi_level": {"−1.5 to 0 eV": 0.16, "−0.3 to 0 eV": 0.12, "0 to 0.3 eV": 0.12, "0 to 1.5 eV": 0.18}, "shares_at_the_fermi_level_percent": {"B 2p": 49, "Hf 5d": 41, "the rest": 11}, "states_at_the_fermi_level_per_eV_per_atom_of_its_element": {"Hf 5d": 0.27, "B 2p": 0.082}}, "structure": {"cell": {"a": 3.109, "c": 7.04}, "sites": [["Mg", "1a", 0, 0, 0], ["Hf", "1b", 0, 0, 0.5], ["B", "4h", "1/3", "2/3", 0.254]], "relaxed_in": "r²SCAN", "starting_structure": "a calculated one, made by putting other elements into a structure from the Materials Project or the Crystallography Open Database and relaxing it with the learned potential PET-OMat"}, "ground_state": {"method": "r²SCAN", "program": "our DFT code", "energy_above_hull_meV_per_atom": 29, "magnetic_order": "none"}, "notes_on_the_results": {"notes": ["Within 1.5 eV of the Fermi level the density of states, per eV and atom and averaged over about 0.1 eV, is highest (0.36) at the lower end of that range. Within 1.5 eV of the Fermi level it is lowest (0.11) at −0.05 eV."]}, "run_times": {"this_property": ["Our DFT code, r²SCAN single point with density of states (6 atoms, 845 k-points, 5,760-point k-mesh for the density of states): 15 s on 4 vCPUs (AMD EPYC)."]}}